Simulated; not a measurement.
{"formula": "Ba4Bi2O", "space_group": "I4/mmm", "property": "infrared spectrum", "method": {"name": "r²SCAN+rVV10, from the harmonic vibrations at Γ and the Born charges, with the response to a field in r²SCAN", "program": "dft", "known_error": "In our tests of r²SCAN on 200 measured infrared and Raman lines of 41 crystals, half of the frequencies were within 1.6% and nine in ten within 7%, soft ones worst, but no intensity was compared with a measurement."}, "notes": ["By symmetry, the optical modes are 2A1g + 2Eg, seen in Raman spectra alone; 3A2u + 4Eu, seen in infrared spectra alone; and B2u, seen in neither.", "Only a few kinds of bond are examined in naming a mode's motion, so it may also stretch others.", "The lines are at their harmonic, transverse frequencies, and a negative one is imaginary. Stability away from Γ wasn't calculated. Intensities are areas, averaged over directions and for a mole of the formula as it's written. A relative one has the largest as 100, and is null where symmetry forbids the line. Brackets give the direction of the field that is absorbed. Only the main shares of the kinetic energy are given.", "The remaining notes are on the crystal's structure and ground state.", "The ground state's two gaps alone don't show whether spin–orbit coupling has inverted the bands.", "Without spin–orbit coupling, the gap in r²SCAN+rVV10 of a compound of Pb, Bi or Po can be far wider than the real one, as it is in PbTe and Bi₂Te₃.", "With spin–orbit coupling a gap in r²SCAN+rVV10 is usually too narrow, unless the bands are inverted, so it needn't be nearer the real one than the gap without."], "caution": "Some of these results are doubtful; see the notes after them.", "values": {"infrared_active_lines": 7, "strongest_line_cm-1": null, "as_calculated_for_the_unstable_structure": {"strongest_line_cm-1": 202, "its_intensity_km_per_mol": 1558, "total_intensity_km_per_mol": 2864, "highest_polar_longitudinal_frequency_cm-1": 244, "lines": [{"frequency_cm-1": -79, "symmetry": "A2u (∥ c)", "relative_intensity": 27, "raman_active": false, "kinetic_energy": "O 60%, Ba 39%", "motion": "stretches Ba–O"}, {"frequency_cm-1": 47, "symmetry": "Eg", "relative_intensity": null, "raman_active": true, "kinetic_energy": "Bi 69%, Ba 31%"}, {"frequency_cm-1": 55, "symmetry": "Eu (⊥ c)", "relative_intensity": 3, "raman_active": false, "kinetic_energy": "Ba 94%"}, {"frequency_cm-1": 57, "symmetry": "B2u", "relative_intensity": null, "raman_active": false, "kinetic_energy": "Ba 100%"}, {"frequency_cm-1": 66, "symmetry": "Eu (⊥ c)", "relative_intensity": 27, "raman_active": false, "kinetic_energy": "Bi 51%, Ba 48%"}, {"frequency_cm-1": 73, "symmetry": "Eg", "relative_intensity": null, "raman_active": true, "kinetic_energy": "Ba 69%, Bi 31%"}, {"frequency_cm-1": 77, "symmetry": "A1g", "relative_intensity": null, "raman_active": true, "kinetic_energy": "Bi 59%, Ba 41%"}, {"frequency_cm-1": 86, "symmetry": "A1g", "relative_intensity": null, "raman_active": true, "kinetic_energy": "Ba 59%, Bi 41%"}, {"frequency_cm-1": 87, "symmetry": "A2u (∥ c)", "relative_intensity": 10, "raman_active": false, "kinetic_energy": "Bi 56%, Ba 42%"}, {"frequency_cm-1": 107, "symmetry": "Eu (⊥ c)", "relative_intensity": 9, "raman_active": false, "kinetic_energy": "Ba 95%"}, {"frequency_cm-1": 147, "symmetry": "A2u (∥ c)", "relative_intensity": 8, "raman_active": false, "kinetic_energy": "Ba 63%, O 36%"}, {"frequency_cm-1": 202, "symmetry": "Eu (⊥ c)", "relative_intensity": 100, "raman_active": false, "kinetic_energy": "O 94%", "motion": "stretches Ba–O"}]}}, "structure": {"cell": {"a": 5.285, "c": 18.475}, "sites": [["Ba", "4c", 0, 0.5, 0], ["Ba", "4e", 0, 0, 0.1693], ["Bi", "4e", 0, 0, 0.3615], ["O", "2a", 0, 0, 0]], "relaxed_in": "r²SCAN+rVV10", "starting_structure": "a calculated one from the Open Quantum Materials Database"}, "ground_state": {"method": "r²SCAN+rVV10", "program": "dft", "energy_above_hull_meV_per_atom": 0, "magnetic_order": "none"}, "notes_on_the_results": {"notes": ["No line or strength counts as a value, since the structure is unstable.", "The Born charges, as means over directions and each element's atoms, are 2.56 for Ba, −3.50 for Bi and −3.25 for O.", "An imaginary frequency means that in r²SCAN+rVV10 the crystal would distort along that vibration. Moving the atoms along the vibration at 79i cm⁻¹ would lower the space group to I4mm.", "Spin–orbit coupling more than halves the gap in r²SCAN+rVV10, so these values, which leave it out, may be far off."]}, "run_times": {"this_property": ["r²SCAN+rVV10 finite-difference Γ-point phonons with their ground state (7 atoms, 100 k-points): 32 s on 16 vCPUs (AMD EPYC).", "r²SCAN DFPT permittivity and Born charges with their ground state (7 atoms, 100 k-points, 600-point k-mesh for the density and further k-points of its own for the field's response): 50 s on 16 vCPUs (AMD EPYC).", "Together these used 22 vCPU-minutes."]}}